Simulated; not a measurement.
{"formula": "BiCu3O4", "space_group": "Pm-3n", "property": "magnetic moments under pressure", "method": {"name": "r²SCAN, from cells of slightly less and more volume with the shape and atoms relaxed, at 0 K", "program": "dft", "known_error": "In our tests of r²SCAN on three strongly magnetic metals, the net moment's fall with pressure was within 12% of the measured one in two of them, but three times too small in YFe₂, and in 29 crystals whose d ln m/d ln V was 1 or more, another meta-GGA found no magnetic order in half, and typically differed by a factor of two in the rest."}, "notes": ["The values leave out spin–orbit coupling.", "The remaining notes are on the crystal's structure and ground state.", "r²SCAN binds monovalent Cu in oxides too weakly against divalent Cu and the metal, by about 0.1 eV for each Cu atom in our test against measurement. So it makes Cu₂O unstable against CuO and Cu, though the real one is stable.", "Without a U, r²SCAN can turn an insulating oxide or halide with moments into a metal.", "r²SCAN can give a metal moments that are too large, or that the real one lacks, and can choose the wrong order."], "caution": "The crystal's structure or ground state is in some doubt; see the notes after the results.", "structure": {"cell": {"a": 5.698}, "sites": [["Bi", "2a", 0, 0, 0], ["Cu", "6c", 0.25, 0, 0.5], ["O", "8e", 0.25, 0.25, 0.25]], "relaxed_in": "r²SCAN", "starting_structure": "a calculated one from the Alexandria database"}, "values": {"log_moment_slope_with_log_volume": 0.36, "hydrostatic_bulk_modulus_GPa": 169}, "ground_state": {"method": "r²SCAN", "program": "dft", "energy_above_hull_meV_per_atom": 125, "magnetic_order": "antiferromagnetic"}, "notes_on_the_results": {"notes": ["With 2% less and more volume (steps of 0.02 in ln V), and the shape and atoms relaxed, in the same magnetic order, the pressure changes by +3.53 and −3.22 GPa, which is a bulk modulus of 169 GPa.", "The integral of the spin density's size, which is 0.22 μB per atom, changes by −0.73% when squeezed and by +0.72% when stretched, so d ln m/d ln V is 0.36.", "The remaining notes are on the crystal's structure and ground state.", "In its magnetic order, a distortion shifts atoms by up to 0.01 Å, which is averaged out in the structure that is given."]}, "run_times": {"this_property": ["r²SCAN relaxation in a fixed cell, 5 runs (32 atoms, 216 k-points, spin-polarised): from 82 s (3 steps) to 2.1 min (5 steps) on 16 vCPUs (AMD EPYC), summing to 8.4 min."]}}